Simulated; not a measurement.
{"formula": "GeOSe", "space_group": "P2_1/c", "property": "infrared spectrum", "method": {"name": "r²SCAN+rVV10, from the harmonic vibrations at Γ and the Born charges, with the response to a field in r²SCAN", "program": "dft", "known_error": "In our tests of r²SCAN on 200 measured infrared and Raman lines of 41 crystals, half of the frequencies were within 1.6% and nine in ten within 7%, soft ones worst, but no intensity was compared with a measurement."}, "notes": ["By symmetry, the optical modes are 9Ag + 9Bg, seen in Raman spectra alone; and 8Au + 7Bu, seen in infrared spectra alone.", "Only a few kinds of bond are examined in naming a mode's motion, so it may also stretch others.", "The lines are at their harmonic, transverse frequencies. Stability away from Γ wasn't calculated. Intensities are areas, averaged over directions and for a mole of the formula as it's written. A relative one has the largest as 100, and is null where symmetry forbids the line. Brackets give the direction of the field that is absorbed. Only the main shares of the kinetic energy are given.", "The remaining notes are on the crystal's structure and ground state.", "The gap in r²SCAN+rVV10 is typically 20 to 30% too narrow, by our tests."], "caution": "The crystal's structure or ground state is in some doubt; see the notes after the results.", "structure": {"cell": {"a": 7.52, "b": 4.986, "c": 7.128, "beta": 102.85}, "sites": [["Ge", "4e", 0.139, 0.1841, 0.2831], ["O", "4e", 0.0664, 0.6471, 0.7185], ["Se", "4e", 0.3357, 0.1806, 0.5893]], "relaxed_in": "r²SCAN+rVV10", "starting_structure": "a calculated one from the Alexandria database"}, "values": {"infrared_active_lines": 15, "strongest_line_cm-1": 792, "its_intensity_km_per_mol": 545, "total_intensity_km_per_mol": 1587, "highest_polar_longitudinal_frequency_cm-1": 926, "lines": [{"frequency_cm-1": 31, "symmetry": "Ag", "relative_intensity": null, "raman_active": true, "kinetic_energy": "Se 85%"}, {"frequency_cm-1": 56, "symmetry": "Bg", "relative_intensity": null, "raman_active": true, "kinetic_energy": "Se 78%"}, {"frequency_cm-1": 69, "symmetry": "Bu (⊥ b)", "relative_intensity": 0, "raman_active": false, "kinetic_energy": "Se 97%"}, {"frequency_cm-1": 73, "symmetry": "Ag", "relative_intensity": null, "raman_active": true, "kinetic_energy": "Ge 50%, Se 38%"}, {"frequency_cm-1": 75, "symmetry": "Au (∥ b)", "relative_intensity": 0, "raman_active": false, "kinetic_energy": "Se 53%, Ge 24%, O 23%"}, {"frequency_cm-1": 79, "symmetry": "Bg", "relative_intensity": null, "raman_active": true, "kinetic_energy": "Ge 54%, Se 36%"}, {"frequency_cm-1": 83, "symmetry": "Ag", "relative_intensity": null, "raman_active": true, "kinetic_energy": "Ge 64%, Se 24%"}, {"frequency_cm-1": 97, "symmetry": "Bg", "relative_intensity": null, "raman_active": true, "kinetic_energy": "Se 61%, Ge 24%"}, {"frequency_cm-1": 132, "symmetry": "Au (∥ b)", "relative_intensity": 2, "raman_active": false, "kinetic_energy": "O 68%, Se 23%"}, {"frequency_cm-1": 141, "symmetry": "Ag", "relative_intensity": null, "raman_active": true, "kinetic_energy": "Se 53%, Ge 35%"}, {"frequency_cm-1": 163, "symmetry": "Au (∥ b)", "relative_intensity": 0, "raman_active": false, "kinetic_energy": "Se 59%, Ge 26%, O 15%"}, {"frequency_cm-1": 170, "symmetry": "Ag", "relative_intensity": null, "raman_active": true, "kinetic_energy": "O 74%, Se 20%"}, {"frequency_cm-1": 174, "symmetry": "Au (∥ b)", "relative_intensity": 1, "raman_active": false, "kinetic_energy": "Se 54%, Ge 40%"}, {"frequency_cm-1": 190, "symmetry": "Bu (⊥ b)", "relative_intensity": 22, "raman_active": false, "kinetic_energy": "O 81%"}, {"frequency_cm-1": 230, "symmetry": "Bg", "relative_intensity": null, "raman_active": true, "kinetic_energy": "Se 39%, Ge 31%, O 30%"}, {"frequency_cm-1": 256, "symmetry": "Bu (⊥ b)", "relative_intensity": 4, "raman_active": false, "kinetic_energy": "Ge 44%, O 30%, Se 26%"}, {"frequency_cm-1": 261, "symmetry": "Bg", "relative_intensity": null, "raman_active": true, "kinetic_energy": "Se 59%, O 21%, Ge 20%"}, {"frequency_cm-1": 267, "symmetry": "Bu (⊥ b)", "relative_intensity": 48, "raman_active": false, "kinetic_energy": "Ge 53%, Se 46%"}, {"frequency_cm-1": 271, "symmetry": "Ag", "relative_intensity": null, "raman_active": true, "kinetic_energy": "Ge 50%, Se 49%"}, {"frequency_cm-1": 284, "symmetry": "Bg", "relative_intensity": null, "raman_active": true, "kinetic_energy": "Ge 54%, O 29%, Se 17%"}, {"frequency_cm-1": 286, "symmetry": "Au (∥ b)", "relative_intensity": 0, "raman_active": false, "kinetic_energy": "Se 38%, Ge 32%, O 29%"}, {"frequency_cm-1": 296, "symmetry": "Bu (⊥ b)", "relative_intensity": 6, "raman_active": false, "kinetic_energy": "Ge 63%, Se 28%"}, {"frequency_cm-1": 297, "symmetry": "Ag", "relative_intensity": null, "raman_active": true, "kinetic_energy": "O 36%, Ge 35%, Se 29%"}, {"frequency_cm-1": 297, "symmetry": "Au (∥ b)", "relative_intensity": 0, "raman_active": false, "kinetic_energy": "Ge 76%, Se 24%"}, {"frequency_cm-1": 317, "symmetry": "Bg", "relative_intensity": null, "raman_active": true, "kinetic_energy": "Ge 67%, O 24%"}, {"frequency_cm-1": 453, "symmetry": "Au (∥ b)", "relative_intensity": 11, "raman_active": false, "kinetic_energy": "O 59%, Ge 39%"}, {"frequency_cm-1": 469, "symmetry": "Ag", "relative_intensity": null, "raman_active": true, "kinetic_energy": "O 52%, Ge 46%"}, {"frequency_cm-1": 521, "symmetry": "Bg", "relative_intensity": null, "raman_active": true, "kinetic_energy": "O 68%, Ge 32%"}, {"frequency_cm-1": 529, "symmetry": "Bu (⊥ b)", "relative_intensity": 17, "raman_active": false, "kinetic_energy": "O 68%, Ge 31%"}, {"frequency_cm-1": 791, "symmetry": "Ag", "relative_intensity": null, "raman_active": true, "kinetic_energy": "O 89%", "motion": "stretches Ge–O"}, {"frequency_cm-1": 792, "symmetry": "Au (∥ b)", "relative_intensity": 100, "raman_active": false, "kinetic_energy": "O 89%", "motion": "stretches Ge–O"}, {"frequency_cm-1": 849, "symmetry": "Bg", "relative_intensity": null, "raman_active": true, "kinetic_energy": "O 94%", "motion": "stretches Ge–O"}, {"frequency_cm-1": 881, "symmetry": "Bu (⊥ b)", "relative_intensity": 79, "raman_active": false, "kinetic_energy": "O 92%", "motion": "stretches Ge–O"}]}, "ground_state": {"method": "r²SCAN+rVV10", "program": "dft", "energy_above_hull_meV_per_atom": 104, "magnetic_order": "none"}, "notes_on_the_results": {"notes": ["The Born charges, as means over directions and each element's atoms, are 3.26 for Ge, −2.14 for O and −1.11 for Se. A line's dipole needn't follow from the mean Born charges, since their principal values run from 2.69 to 3.96 for Ge, from −3.68 to −1.18 for O and from −2.41 to −0.29 for Se.", "The remaining notes are on the crystal's structure and ground state.", "The crystal's relaxation moved far from the starting structure."]}, "run_times": {"this_property": ["r²SCAN+rVV10 finite-difference Γ-point phonons with their ground state (12 atoms, 54 k-points): 1.7 min on 16 vCPUs (AMD EPYC).", "r²SCAN DFPT permittivity and Born charges with their ground state (12 atoms, 54 k-points, further k-points of its own for the field's response): 37 s on 16 vCPUs (AMD EPYC).", "Together these used 38 vCPU-minutes."]}}